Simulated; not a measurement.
{"formula": "Ti", "space_group": "P6_3/mmc", "property": "sound speeds, the Debye temperature, and rough estimates of the thermal conductivity", "method": {"name": "Christoffel's equation for sound, starting from the crystal as relaxed in optB88-vdW", "program": "VASP 6.6.1", "run_in": "optB88-vdW", "by_quantity": ["Debye temperature, longitudinal speed of sound, transverse speed of sound: optB88-vdW, from the elastic constants"], "in_general": "The elastic constants, from strained cells in the ground state's own method, give the speeds and the Debye temperature. Cahill's model gives the conductivity of a glass, and Slack's formula a rough one for the crystal, with no scattering calculated and the anharmonicity guessed from Poisson's ratio. In our test on 51 measured crystals, with r²SCAN's elastic constants, Slack's was typically off by a factor of 2.6, either way. The ground state's own program gives the stresses. Our own scripts fit the elastic constants to them, and apply the published formulas."}, "values": {"longitudinal_sound_speed_of_a_polycrystal_in_km/s": 6.14, "shear_sound_speed_of_a_polycrystal_in_km/s": 3.12, "Debye_mean_of_the_sound_speeds_in_km/s": 3.49, "highest_sound_speed_in_any_direction_in_km/s": 6.37, "lowest_sound_speed_in_any_direction_in_km/s": 2.93, "acoustic_impedance_of_a_polycrystal_in_MRayl": 28.6, "Debye_temperature_from_the_elastic_constants_in_K": 404, "least_lattice_thermal_conductivity_at_300_K_by_Cahill's_model_in_W/(m_K)": 0.91, "lattice_thermal_conductivity_at_300_K_by_Slack's_formula_in_W/(m_K)": null}, "structure": {"cell": {"a": 2.92, "c": 4.62}, "sites": [["Ti", "2c", "1/3", "2/3", 0.25]], "relaxed_in": "optB88-vdW", "starting_structure": "a measured one from the Crystallography Open Database"}, "notes_on_the_results": {"notes": ["Sound, from the elastic constants by VASP's optB88-vdW: in a polycrystal 6.14 km/s lengthwise and 3.12 in shear, from a bulk modulus of 116 GPa, a shear modulus of 45.3 GPa and a density of 4.66 g/cm³. Its acoustic impedance is 28.6 MRayl.", "The three waves' speeds in km/s are 6.20, 3.21 and 2.93 along a; 6.37, 2.93 and 2.93 along c. Over all directions they range from 2.93 to 6.37.", "Debye temperature: 404 K, from a mean speed of 3.49 km/s, which is over the single crystal's directions and weights the slowest waves most.", "Cahill's model gives 0.91 W/(m K) at 300 K for the conductivity that its lattice would have as a glass, which is roughly the least that it could have.", "In optB88-vdW it is a metal, whose electrons carry and scatter heat, so Slack's estimate is left out."]}, "run_times": {"this_calculation": ["The learned potential PET-OMat, finite-difference Hessian to precondition DFT's relaxation, 4 runs (2 atoms): 1 to 9 s each on 4 vCPUs (Intel Xeon), summing to 20 s.", "VASP, optB88-vdW relaxation in a fixed cell for the elastic constants, 4 runs (2 atoms, 14,112 k-points): from 76 s (1 step) to 23 min (4 steps) on 16 vCPUs, summing to 38 min.", "Together these used 10 vCPU-hours."]}}